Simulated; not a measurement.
{"title": "Next cycle's ligand exchange, on α-cristobalite SiO₂(101) with 4.9 single silanols per nm²: first SiCl₄ binds at O–H and loses Cl as HCl; then H₂O replaces the grafted group's Cl with OH, releasing HCl (three times); and in this step AlMe₃ monomer binds at the grafted group's O–H and loses Me as CH₄", "sort": "next cycle's ligand exchange", "process": "Steps of this sort occur in a precursor's half-cycle of atomic layer deposition. These molecules and this surface are one of many combinations that were calculated for comparison, and need not be a working process.", "equation": "Si–O–H* + AlMe₃ → Si–O–AlMe₂* + CH₄", "notation": "A star marks what is bound to the surface. The atoms before a grafted atom count the surface's hydrogens that its ligands have taken, and it may be bonded to more. Me is methyl. AlMe₃ arrives as a monomer. Such compounds can form dimers or chains, and the energies leave out what it takes to part those.", "surface": "α-cristobalite SiO₂(101) with 4.9 single silanols per nm², carrying the product of O–H* + SiCl₄ → O–SiCl₃* + HCl, and then of O–SiCl₃* + H₂O → O–SiCl₂(OH)* + HCl, and then of O–SiCl₂(OH)* + H₂O → O–SiCl(OH)₂* + HCl, and then of O–SiCl(OH)₂* + H₂O → O–Si(OH)₃* + HCl. Its Si atom is bonded to one O of the face's own", "molecules": ["SiCl₄, silicon tetrachloride", "H₂O, water", "AlMe₃, trimethylaluminium (TMA)", "CH₄, methane"], "series": [{"series": "on α-cristobalite SiO₂(101) with 4.9 single silanols per nm²: first SiCl₄ binds at O–H and loses Cl as HCl; then H₂O replaces the grafted group's Cl with OH, releasing HCl (three times); and in this step MMe₃ binds at the grafted group's O–H and loses Me as CH₄", "what_changes": "the central atom M", "here": "Al (monomer)"}, {"series": "on α-cristobalite SiO₂(101) with 4.9 single silanols per nm², at a grafted M–OH: AlMe₃ monomer binds at O–H and loses Me as CH₄", "what_changes": "the hydroxide or amide that is grafted beneath", "here": "Si(OH)₃"}], "method": {"slab": "The slab was cut from the bulk crystal, with two sheets of tetrahedra. Its lowest layers are held at the bulk's places, and their cut bonds are capped with H. Its top was annealed with the learned potential PET-MAD-S 1.6, and r²SCAN+rVV10 then chose among several forms. The cell has r²SCAN+rVV10's own lattice constants. For this record DFT relaxed all but the 40 held atoms of the slab's 118 (Si₃₃H₁₈O₆₇), in a periodic cell of 12.86 by 12.86 Å at 99° (1.63 nm²) that is 27.5 Å high. Any DFT that went into making the slab beforehand, as for its lattice constants, was done in our DFT code, another plane-wave PAW code.", "dft": "Plane-wave PAW DFT in VASP 6.6.1, with a cutoff of 500 eV, the Γ point alone, Gaussian smearing of 0.01 eV and a dipole correction. Each gas is one molecule in a box, at the same cutoff. The PAW datasets are VASP's Al, C_GW_new, H_GW, O_GW_new and Si, whose projectors are applied in real space on slabs. Structures were converged on r²SCAN+rVV10's own forces, to 0.03 eV/Å unless a doubt says otherwise, by our optimiser, in which a learned potential only chooses the next point. Each energy is then a single point from a fresh start, with its total moment held at a whole number. Where a closed shell on a slab had orbitals that polarise easily, or a narrow gap, a start with opposed moments was tried too, and a triplet if that won, if the gap was narrow or, in r²SCAN+rVV10, if one atom had filled and empty levels close together. A molecule with a small gap was tried at other total moments. Other methods began from r²SCAN+rVV10's moments, and on a slab kept an open shell's total. The lowest state is given, and that search can miss a lower one. The values in HSE06-D3(BJ), rev-vdW-DF2 and RPBE are such single points on r²SCAN+rVV10's structures, and not those methods' own minima or saddles. RPBE has no dispersion term, so can put a state that dispersion binds, as it does a large adsorbed molecule, far too high. The values on a finer k-mesh are single points on the same structures. Short launches in RPBE start each run, seed its spins, and print the charges of r²SCAN+rVV10's orbitals, which they then hold still. Their energies and forces, of which VASP can warn, aren't used.", "search": "Paths were searched with the potential PET-MAD (PET-MAD-S 1.6, learned from r²SCAN without spin), with D3(BJ) added. From 8 choices of reacting atoms it relaxed 224 poses with the bonds half made, tried to climb from 32 of them to saddles, and drove the bonds from 20 other starts, and found 51 paths, repeats included. The choices were of these sorts: at an OH bonded to one Si, with that group's own hydrogen; at an OH bonded to one Si, with the proton of a neighbour, an OH bonded to one Si. A second learned potential made 174 further searches for saddles and relaxed 200 poses of the adsorbed gas. The path that is given began as the second potential's proposal. 6 of the lowest paths were then tried in DFT. The record gives one that runs downhill from the gas if there is one, and otherwise the lowest, preferring those without side reactions. Each saddle has a negative curvature in DFT, and was followed down on both sides. A lower path, or another reaction altogether, may exist. Any barrier between the gas and the path's start wasn't searched for in DFT.", "clusters": "A value “on a cluster” is the slab's in HSE06-D3(BJ), plus the named method's less HSE06-D3(BJ)'s on C3H15AlO4Si2, which is cut from each structure around the reacting atoms, with H on its 3 cut bonds. A gas is its own cluster. Those runs are PySCF's, all-electron and scalar-relativistic (X2C), with density fitting and no counterpoise correction. The functionals are in x2c-TZVPPall with added diffuse functions, and the VV10 and rVV10 terms are evaluated on densities that were converged without them. CCSD(T) is on restricted Hartree–Fock orbitals in x2c-TZVPPall, with a frozen core, and without the empty natural orbitals that MP2 and HSE06 hardly fill. MP2 adds those orbitals and the step to x2c-QZVPPall with diffuse functions, without extrapolating. Whatever the cluster leaves out, such as most of a molecule's binding by dispersion, stays the hybrid's. As a test of the cut, the change from r²SCAN+rVV10 to HSE06-D3(BJ) in the barrier differs by 0.04 eV between cluster and slab, or 7% of that value. In six other cases, ωB97M-V's values on a cluster lay a mean 0.07 eV (6%) from its values on the whole slab in our DFT code, mostly binding more, and 0.19 eV (25%) for one adsorption.", "zero_point_terms": "They are harmonic, from the vibrations of 16 atoms at and around the reacting bonds, with all the others held. Each is for r²SCAN+rVV10's own states, and needn't suit a method whose value is between others. DFT's are from central differences of 0.03 Å, which soften the turning of an X–H, so that a free H₂'s or HF's reads up to about 200i cm⁻¹. "}, "known_errors": ["This sort of step missed our check against measurements. Against 4 measured apparent activation energies, of silanes with silica's OH and of water with Al–CH₃, with zero-point terms added, r²SCAN+rVV10 was off by 0.27 eV on average (31% of their mean size), and too low in 2. On the same structures the error was 0.26 eV (30%) in HSE06-D3(BJ), 0.28 eV (33%) in rev-vdW-DF2, 0.48 eV (56%) in RPBE. Of 5 differences over 0.3 eV between those cases, r²SCAN+rVV10 had the right sign in 3, and was off by 0.45 eV (55%) on average. One reference was measured in supercritical CO₂, and one is our slope through two measured rates. No barrier of a metal precursor, or on a nitride, was checked. As a rough test of energies, one molecule's ligand exchanges in r²SCAN+rVV10 released this share of a whole cycle's measured heat, which includes the film's condensation: 72% for Al₂O₃. These checks, and any counts of repeated searches, are from calculations in our DFT code, another code. On our DFT code's structures for 81 cases, VASP's barriers and energies differed from that code's by a mean 0.016 eV in r²SCAN+rVV10 (1.4% of their mean size), by 0.009 eV or less in HSE06-D3(BJ) and RPBE (under 1%), and by 0.031 eV in rev-vdW-DF2 (3%). In the 38 quickest of 64 cases that were repeated whole, r²SCAN+rVV10's values differed by a median 0.013 eV (1%). But three of those searches ended with another path or site, and had values up to fourfold, or 1.5 eV, apart.", "In 97 random steps of this kind, searched with one potential, a second search with twice the tries found a path more than 0.1 eV lower, or one with no barrier, in 16, where barriers averaged 0.9 eV. Three slower ones hadn't ended, and neither search can find a mechanism that wasn't among its routes.", "In our DFT code, a finer k-mesh moved barriers and reaction energies by under 0.01 eV on average (under 1%), and by 0.17 eV at most.", "Energies are electronic ones, extrapolated to no smearing, with no zero-point, thermal or entropy terms and no spin–orbit coupling. They hold for this slab and coverage, and the slab's size wasn't varied for this case."], "reacting_bonds": {"site_and_mechanism": "at an OH bonded to one Si, with that group's own hydrogen", "bonds_to_form": ["H118–C124", "Al119–O117"], "bonds_to_break": ["O117–H118", "Al119–C124"]}, "outcome": "One saddle was found on the path.", "values": [{"quantity": "barrier", "definition": "The energy of the saddle less that of the adsorbed complex. The path itself starts 0.07 eV above the latter, and no barrier between those two was calculated.", "eV": {"r²SCAN+rVV10": 0.54, "CCSD(T) on a cluster": 0.67, "HSE06-D3(BJ)": 0.52, "rev-vdW-DF2": 0.48, "RPBE": 0.39, "ωB97M-V on a cluster": 0.63, "r²SCAN+rVV10 on a finer k-mesh": 0.54}, "agreement": "The slab's 3 methods with dispersion span 0.06 eV, or 11% of r²SCAN+rVV10's value.", "zero_point_term_to_add_eV": {"r²SCAN+rVV10": -0.09}}, {"quantity": "saddle's energy from the gas", "definition": "The energy of the saddle less that of the reactants apart. It's negative where the saddle lies below the gas's level.", "eV": {"r²SCAN+rVV10": -0.71, "CCSD(T) on a cluster": -0.54, "HSE06-D3(BJ)": -0.66, "rev-vdW-DF2": -0.58, "RPBE": 0.09, "ωB97M-V on a cluster": -0.55, "r²SCAN+rVV10 on a finer k-mesh": -0.71}, "agreement": "The slab's 3 methods with dispersion agree on the sign, and span 0.13 eV, or 18% of r²SCAN+rVV10's value. RPBE, without dispersion, has the opposite sign to r²SCAN+rVV10.", "zero_point_term_to_add_eV": {"r²SCAN+rVV10": -0.03}}, {"quantity": "reverse barrier", "definition": "The energy of the saddle less that of the path's end.", "eV": {"r²SCAN+rVV10": 1.58, "CCSD(T) on a cluster": 1.76, "HSE06-D3(BJ)": 1.58, "rev-vdW-DF2": 1.55, "RPBE": 1.52, "ωB97M-V on a cluster": 1.73, "r²SCAN+rVV10 on a finer k-mesh": 1.58}, "agreement": "The slab's 3 methods with dispersion span 0.03 eV, or 2% of r²SCAN+rVV10's value.", "zero_point_term_to_add_eV": {"r²SCAN+rVV10": -0.11}}, {"quantity": "adsorption energy", "definition": "The energy of the adsorbed complex less that of the reactants apart. It's negative where the gas binds, before it reacts. Only places near the reacting sites were searched.", "eV": {"r²SCAN+rVV10": -1.24, "CCSD(T) on a cluster": -1.21, "HSE06-D3(BJ)": -1.18, "rev-vdW-DF2": -1.07, "RPBE": -0.3, "ωB97M-V on a cluster": -1.19, "r²SCAN+rVV10 on a finer k-mesh": -1.24}, "agreement": "The slab's 3 methods with dispersion agree on the sign, and span 0.17 eV, or 14% of r²SCAN+rVV10's value. RPBE, without dispersion, has the same sign as r²SCAN+rVV10.", "zero_point_term_to_add_eV": {"r²SCAN+rVV10": 0.07}}, {"quantity": "reaction energy", "definition": "The energy of the products apart less that of the reactants apart. It's negative where the step releases energy. The surface after was relaxed from this path's end, and may not be in its lowest form.", "eV": {"r²SCAN+rVV10": -2.15, "CCSD(T) on a cluster": -2.16, "HSE06-D3(BJ)": -2.09, "rev-vdW-DF2": -2.01, "RPBE": -1.26, "ωB97M-V on a cluster": -2.13, "r²SCAN+rVV10 on a finer k-mesh": -2.15}, "agreement": "The slab's 3 methods with dispersion agree on the sign, and span 0.14 eV, or 7% of r²SCAN+rVV10's value. RPBE, without dispersion, has the same sign as r²SCAN+rVV10.", "zero_point_term_to_add_eV": {"r²SCAN+rVV10": 0.06}}, {"quantity": "reaction energy to the lowest product found", "definition": "The same equation's energy, to the lowest product of a separate search over sites and conformers, which a learned potential proposed and DFT relaxed. No path to that product was calculated. This case's series take this value. Its route or site, before it relaxed: at an OH bonded to one Si, with that group's own hydrogen. In it O111 is bonded to Si110 and Al119; Al119 is bonded to O111, C128, C124 and O103.", "eV": {"r²SCAN+rVV10": -2.69, "HSE06-D3(BJ)": -2.58, "rev-vdW-DF2": -2.5, "RPBE": -1.93, "r²SCAN+rVV10 on a finer k-mesh": -2.69}, "agreement": "The slab's 3 methods with dispersion agree on the sign, and span 0.19 eV, or 7% of r²SCAN+rVV10's value. RPBE, without dispersion, has the same sign as r²SCAN+rVV10."}, {"quantity": "reaction energy before anything leaves", "definition": "The energy of the path's end less that of the reactants apart.", "eV": {"r²SCAN+rVV10": -2.28, "CCSD(T) on a cluster": -2.31, "HSE06-D3(BJ)": -2.24, "rev-vdW-DF2": -2.14, "RPBE": -1.42, "ωB97M-V on a cluster": -2.28, "r²SCAN+rVV10 on a finer k-mesh": -2.29}, "agreement": "The slab's 3 methods with dispersion agree on the sign, and span 0.14 eV, or 6% of r²SCAN+rVV10's value. RPBE, without dispersion, has the same sign as r²SCAN+rVV10.", "zero_point_term_to_add_eV": {"r²SCAN+rVV10": 0.09}}, {"quantity": "desorption energy of what leaves", "definition": "The energy of the products apart less that of the path's end. It includes the surface's relaxation afterwards, and no barrier to it was searched for.", "eV": {"r²SCAN+rVV10": 0.14, "CCSD(T) on a cluster": 0.14, "HSE06-D3(BJ)": 0.16, "rev-vdW-DF2": 0.13, "RPBE": 0.16, "ωB97M-V on a cluster": 0.15, "r²SCAN+rVV10 on a finer k-mesh": 0.14}, "agreement": "The slab's 3 methods with dispersion agree on the sign, and span 0.03 eV, or 21% of r²SCAN+rVV10's value. RPBE, without dispersion, has the same sign as r²SCAN+rVV10.", "zero_point_term_to_add_eV": {"r²SCAN+rVV10": -0.03}}], "rate_constants": {"about": "log₁₀ of rates in s⁻¹ over one saddle at one site, by harmonic transition-state theory. Each takes its method's energies, and r²SCAN+rVV10's quantum vibrations of the atoms that the zero-point terms cover, with those under 50 cm⁻¹ raised to that. The spread is that of the methods with dispersion. It isn't the whole error, since tunnelling, other paths, anharmonic motion and the other atoms' entropy are left out. None is given where a barrier is too low for the theory, or from a molecule that the method binds by under 3kT. They haven't been checked against measurements, and aren't rates of growth or etching.", "tables": [{"of": "From the gas over the saddle. It's for a free site and an ideal gas at 1 Torr, and holds while adsorbed molecules mostly desorb again. None is given where they would mostly fill the site.", "rates": [{"celsius": 400, "log10_per_second": {"r²SCAN+rVV10": null, "CCSD(T) on a cluster": 4.4, "HSE06-D3(BJ)": null, "rev-vdW-DF2": null, "RPBE": -0.3, "ωB97M-V on a cluster": 4.5}}]}, {"of": "From the adsorbed complex over the saddle. The molecule can desorb instead, so this doesn't rank gases by how readily they react.", "rates": [{"celsius": 100, "log10_per_second": {"r²SCAN+rVV10": 7.0, "CCSD(T) on a cluster": 5.3, "HSE06-D3(BJ)": 7.3, "rev-vdW-DF2": 7.8, "RPBE": 9.0, "ωB97M-V on a cluster": 5.8}, "spread_in_decades": 2.5}, {"celsius": 200, "log10_per_second": {"r²SCAN+rVV10": 8.4, "CCSD(T) on a cluster": 7.0, "HSE06-D3(BJ)": 8.6, "rev-vdW-DF2": 8.9, "RPBE": 9.9, "ωB97M-V on a cluster": 7.4}, "spread_in_decades": 1.9}, {"celsius": 300, "log10_per_second": {"r²SCAN+rVV10": 9.2, "CCSD(T) on a cluster": 8.1, "HSE06-D3(BJ)": 9.4, "rev-vdW-DF2": 9.7, "RPBE": 10.5, "ωB97M-V on a cluster": 8.4}, "spread_in_decades": 1.6}, {"celsius": 400, "log10_per_second": {"r²SCAN+rVV10": 9.8, "CCSD(T) on a cluster": 8.8, "HSE06-D3(BJ)": 10.0, "rev-vdW-DF2": 10.2, "RPBE": 10.9, "ωB97M-V on a cluster": 9.1}, "spread_in_decades": 1.4}]}, {"of": "Backwards from the path's end over the saddle. The molecule can desorb instead, so this doesn't rank gases by how readily they react.", "rates": [{"celsius": 100, "log10_per_second": {"r²SCAN+rVV10": -8.3, "CCSD(T) on a cluster": -10.8, "HSE06-D3(BJ)": -8.3, "rev-vdW-DF2": -8.0, "RPBE": -7.4, "ωB97M-V on a cluster": -10.3}, "spread_in_decades": 2.8}, {"celsius": 200, "log10_per_second": {"r²SCAN+rVV10": null, "CCSD(T) on a cluster": null, "HSE06-D3(BJ)": -4.1, "rev-vdW-DF2": null, "RPBE": -3.5, "ωB97M-V on a cluster": -5.8}}]}]}, "notes": ["HSE06-D3(BJ)'s exact exchange is on VASP's coarser grid (PRECFOCK = Fast). "], "states": {"about": "All of these are r²SCAN+rVV10's, unless a key names another method. An atom's number is its place in the cell, and a bonded neighbour is any atom within about 1.3 times the sum of the covalent radii, which at a saddle can be a mere contact. Energies count from the surface before the step, with any arriving gas far away. An imaginary wavenumber is from DFT's curvature along a direction that the optimiser's model gave, so its size is roughly a lower limit. Stiff vibrations are the harmonic ones above 1300 cm⁻¹, of the atoms around the reacting bonds alone. A slab's gap and edges are those of the whole thin slab at its k-points, surface states and underside included, so they aren't the material's own. Where a molecule has no bound empty level, its LUMO is a state of its box. The dipole is the whole cell's, and is positive where its positive end is on top. Bader's charges are from VASP's smooth valence density, in basins that critic2 found, and in tests lay up to 0.23 e from those of our DFT code (about 6% of Si's, and 10% of H's). ", "in_order": [{"state": "the surface before the step", "is": "a minimum", "lengths_Å": {"O117–H118": 0.96}, "stiff_vibrations_per_cm": [3867], "bonded_neighbours_Å": {"O117": "H118 0.96, Si110 1.62", "H118": "O117 0.96"}, "bader_charges_e": {"O117": -1.47, "H118": 0.67}, "gap_eV": {"r²SCAN+rVV10": 6.56, "HSE06-D3(BJ)": 7.65}, "band_edges_from_the_vacuum_eV": {"r²SCAN+rVV10": {"highest_filled": -7.95, "lowest_empty": -1.39}, "HSE06-D3(BJ)": {"highest_filled": -8.9, "lowest_empty": -1.25}}, "dipole_e_Å": 0.06}, {"state": "the arriving gas", "is": "a molecule of AlC₃H₉", "lengths_Å": {"Al119–C124": 1.95}, "bonded_neighbours_Å": {"Al119": "C124 1.95, C120 1.95, C128 1.95", "C124": "H125 1.09, H126 1.10, H127 1.10, Al119 1.95"}, "bader_charges_e": {"Al119": 2.25, "C124": -0.66}, "homo_lumo_gap_eV": {"r²SCAN+rVV10": 5.73, "HSE06-D3(BJ)": 6.39}}, {"state": "the adsorbed complex", "is": "a minimum off the path, the lowest that was found with the gas whole, which may lie at another site", "energy_eV": -1.24, "lengths_Å": {"Al119–C124": 1.98, "Al119–O114": 1.96, "Al119–H116": 2.48}, "bonded_neighbours_Å": {"O114": "H116 1.00, Si110 1.67, Al119 1.96", "H116": "O114 1.00", "Al119": "O114 1.96, C120 1.98, C124 1.98, C128 2.00", "C124": "H125 1.10, H126 1.10, H127 1.10, Al119 1.98"}, "bader_charges_e": {"O114": -1.58, "H116": 0.72, "Al119": 2.31, "C124": -0.6, "sum over the atoms from the gas": 0.04}, "gap_eV": {"r²SCAN+rVV10": 4.59, "HSE06-D3(BJ)": 5.4}, "dipole_e_Å": -0.25, "other_bonds_since_the_reactants": "O114–Al119 formed"}, {"state": "the path's start", "is": "a minimum", "energy_eV": -1.17, "lengths_Å": {"H118–C124": 2.66, "Al119–O117": 2.01, "O117–H118": 0.97, "Al119–C124": 1.97}}, {"state": "the saddle", "is": "a saddle", "energy_eV": -0.71, "lengths_Å": {"H118–C124": 1.56, "Al119–O117": 1.89, "O117–H118": 1.13, "Al119–C124": 2.09}, "angles_deg": {"O117–H118–C124": 150, "Al119–C124–H118": 58, "H118–O117–Al119": 70, "C124–Al119–O117": 81}, "imaginary_wavenumber_per_cm": 973, "bonded_neighbours_Å": {"O117": "H118 1.13, Si110 1.63, Al119 1.89", "H118": "O117 1.13, Al119 1.84", "Al119": "H118 1.84, O117 1.89, C120 1.95, C128 1.97, C124 2.09", "C124": "H125 1.09, H127 1.09, H126 1.10, Al119 2.09"}, "bader_charges_e": {"O117": -1.55, "H118": 0.56, "Al119": 2.32, "C124": -0.6}, "gap_eV": {"r²SCAN+rVV10": 5.03, "HSE06-D3(BJ)": 5.8}, "dipole_e_Å": 0.07}, {"state": "the path's end", "is": "a minimum", "energy_eV": -2.28, "lengths_Å": {"H118–C124": 1.09, "Al119–O117": 1.73, "O117–H118": 2.5, "Al119–C124": 2.89}, "bonded_neighbours_Å": {"O117": "Si110 1.60, Al119 1.73", "H118": "C124 1.09", "Al119": "O117 1.73, C120 1.94, C128 1.95", "C124": "H127 1.09, H125 1.09, H126 1.09, H118 1.09"}, "bader_charges_e": {"O117": -1.63, "H118": 0.03, "Al119": 2.31, "C124": -0.08}, "gap_eV": {"r²SCAN+rVV10": 5.3, "HSE06-D3(BJ)": 6.09}, "dipole_e_Å": 0.19}, {"state": "the surface after the step", "is": "a minimum", "lengths_Å": {"Al119–O117": 1.77}, "bonded_neighbours_Å": {"O117": "Si110 1.59, Al119 1.77", "Al119": "O117 1.77, O98 2.17, C120 1.94, C128 1.96, Si110 2.64"}, "bader_charges_e": {"O117": -1.61, "Al119": 2.34}, "gap_eV": {"r²SCAN+rVV10": 4.89, "HSE06-D3(BJ)": 5.72}, "band_edges_from_the_vacuum_eV": {"r²SCAN+rVV10": {"highest_filled": -6.64, "lowest_empty": -1.75}, "HSE06-D3(BJ)": {"highest_filled": -7.26, "lowest_empty": -1.54}}, "dipole_e_Å": -0.32, "other_bonds_since_the_reactants": "O98–Al119 formed"}, {"state": "the leaving gas", "is": "a molecule of CH₄", "lengths_Å": {"H118–C124": 1.09}, "bonded_neighbours_Å": {"H118": "C124 1.09", "C124": "H126 1.09, H125 1.09, H118 1.09, H127 1.09"}, "bader_charges_e": {"H118": 0.01, "C124": 0.05}, "homo_lumo_gap_eV": {"r²SCAN+rVV10": 9.68, "HSE06-D3(BJ)": 10.15}}]}, "structures": {"about": "Positions in Å of the reacting groups and the atoms that hold them, with the vacuum along +z. The slab is periodic in its plane, so two bonded atoms may be printed a cell apart. The minima and saddles are r²SCAN+rVV10's.", "the path's start": "Si110 1.07 11.86 15.24; O117 0.75 10.76 16.45; H118 0.60 11.13 17.33; Al119 0.39 8.78 16.58; C120 2.06 8.02 15.86; H121 2.39 8.50 14.94; H122 1.95 6.96 15.62; H123 2.89 8.10 16.58; C124 0.14 8.81 18.54; H125 1.02 9.16 19.09; H126 -0.06 7.80 18.92; H127 -0.71 9.42 18.86; C128 -1.28 8.57 15.54; H129 -2.02 9.33 15.84; H130 -1.15 8.63 14.46; H131 -1.70 7.57 15.77", "the saddle": "Si110 1.09 11.82 15.26; O117 0.88 10.60 16.32; H118 0.55 10.47 17.39; Al119 0.31 8.82 16.60; C120 1.79 7.57 16.39; H121 2.22 7.65 15.38; H122 1.48 6.53 16.51; H123 2.61 7.76 17.10; C124 0.05 9.55 18.54; H125 0.90 9.74 19.21; H126 -0.31 8.55 18.83; H127 -0.77 10.22 18.82; C128 -1.43 8.51 15.74; H129 -2.15 9.29 16.01; H130 -1.33 8.51 14.65; H131 -1.83 7.53 16.03", "the path's end": "Si110 1.02 11.82 15.30; O117 0.80 10.66 16.37; H118 0.11 9.50 18.48; Al119 0.57 8.97 16.10; C120 2.15 7.85 16.06; H121 2.78 8.10 15.19; H122 1.92 6.79 15.99; H123 2.78 8.00 16.94; C124 -0.13 8.51 18.86; H125 0.24 8.45 19.89; H126 0.35 7.71 18.29; H127 -1.21 8.37 18.85; C128 -1.24 8.43 15.59; H129 -1.99 9.07 16.07; H130 -1.35 8.55 14.51; H131 -1.44 7.38 15.83"}, "run_times": ["search for the lowest product with the learned potential PET-MAD and D3(BJ), 5 runs (117 to 131 atoms): 488 to 903 s each on 16 vCPUs (AMD EPYC, Intel Xeon).", "first guesses at the step's saddles with the learned potential PET-MAD and D3(BJ), 5 runs (117 to 131 atoms): 446 to 568 s each on 16 vCPUs (AMD EPYC, Intel Xeon).", "relaxations with a learned potential, and not DFT, 6 runs (115 to 131 atoms): 32 to 54 s each on one shared H100.", "checks of the proposed structures with the learned potential PET-MAD and D3(BJ), 6 runs (117 to 131 atoms): 29 to 386 s each on 8 vCPUs (AMD EPYC, Intel Xeon).", "search for the step's paths with the learned potential PET-MAD and D3(BJ) (131 atoms): 3,981 s on 16 vCPUs (AMD EPYC).", "searches for saddles and their ends with a learned potential, and not DFT, 3 runs (131 atoms): 36 to 362 s each on one shared H100.", "single points of a molecule or a capped cluster in HSE06-D3(BJ), ωB97M-V, r²SCAN+rVV10, in a triple-zeta basis, in PySCF, 7 runs (5 to 25 atoms): 11 to 271 s each on 8 vCPUs (AMD EPYC).", "CCSD(T) of a molecule or a capped cluster in a triple-zeta basis, with MP2 in a quadruple-zeta one, in PySCF, 3 runs (5 to 13 atoms): 9 to 144 s each on 8 vCPUs (AMD EPYC).", "CCSD(T) of a molecule or a capped cluster in a triple-zeta basis, with MP2 in a quadruple-zeta one, in PySCF, 4 runs (20 to 25 atoms): 792 to 1,354 s each on 16 vCPUs (AMD EPYC, Intel Xeon)."]}